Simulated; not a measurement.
{"formula": "Hf2AlGe4", "space_group": "P-4m2", "property": "Bader charges", "method": {"name": "r²SCAN, with Bader's analysis of the density", "program": "our DFT code", "known_error": "In our tests on over 100 crystals, our DFT code's and VASP's mean charges of an element differed by 0.01 e in the median, and by about 0.3 e at most, in perchlorates, where our DFT code's match a calculation with all the electrons."}, "notes": ["Sites are numbered by element in the order of the structure's list, and are given only where an element's atoms differ by 0.05 e or more.", "A Bader charge is not an oxidation state: in a salt it's usually smaller, and in an alloy it also counts how the atoms share the space.", "Our own script averages the atoms' charges, and gives any maximum of the density on a bond between two like atoms of a non-metal or metalloid to those atoms.", "Electrons between the atoms, as in an electride, count as an atom's unless the density has a maximum there.", "The values leave out spin–orbit coupling."], "structure": {"cell": {"a": 3.749, "c": 9.271}, "sites": [["Hf", "2g", 0, 0.5, 0.2671], ["Al", "1a", 0, 0, 0], ["Ge", "1c", 0.5, 0.5, 0.5], ["Ge", "1d", 0, 0, 0.5], ["Ge", "2g", 0, 0.5, 0.8211]], "relaxed_in": "r²SCAN", "starting_structure": "a calculated one from the Alexandria database"}, "values": {"mean_charges_e": {"Hf": 1.51, "Al": 1.49, "Ge": -1.13}, "charges_of_unlike_sites_e": {"Ge1": -0.57, "Ge2": -0.59, "Ge3": -1.68}, "mean_basin_volumes_Å3": {"Hf": 14.7, "Al": 10.2, "Ge": 22.7}}, "ground_state": {"method": "r²SCAN", "program": "our DFT code", "energy_above_hull_meV_per_atom": 87, "magnetic_order": "none"}, "run_times": {"this_property": ["Our DFT code, r²SCAN single point with Bader charges (7 atoms, 726 k-points): 48 s on 4 vCPUs (Intel Xeon)."]}}